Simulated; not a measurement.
{"formula": "AgPtPS2", "space_group": "Cmc2_1", "property": "spin–orbit splittings at the band edges", "method": {"name": "r²SCAN with spin–orbit coupling", "program": "dft", "known_error": "In our tests on 11 semiconductors with no atom heavier than tellurium, r²SCAN's split-off energies were typically 5% under the measured ones (in Carrier and Wei, arXiv:cond-mat/0403409), while its gaps are usually too narrow, and its spin splittings have had only one test against measurement (Sakano et al., arXiv:1205.3005)."}, "notes": ["The bands, and so the gap, were made self-consistent with spin–orbit coupling, with no atom moved.", "Coordinates of k are in the reciprocal axes of the conventional cell.", "The remaining notes are on the crystal's structure and ground state.", "r²SCAN puts Cu's and Ag's filled d levels too high, so such a compound's gap is typically 0.6 to 1.1 eV too narrow, and can close."], "caution": "Some of these results are doubtful; see the notes after them.", "values": {"r²SCAN_gap_without_the_coupling_eV": 0.44, "r²SCAN_gap_with_the_coupling_eV": 0.47, "valence_top_at": "zone-boundary point k = (0, 1, 0)", "conduction_bottom_at": "near k = (0.01, 0.98, 0.39)", "valence_spin_splitting_meV": 0, "valence_spin_splitting_coefficient_α_eV_Å": 0.1, "conduction_spin_splitting_meV": 7}, "structure": {"cell": {"a": 3.687, "b": 17.321, "c": 5.755}, "sites": [["Ag", "4a", 0, 0.0349, 0], ["Pt", "4a", 0, 0.311, 0.0117], ["P", "4a", 0, 0.2682, 0.4057], ["S", "4a", 0, 0.1011, 0.6066], ["S", "4a", 0, 0.3645, 0.6268]], "relaxed_in": "r²SCAN", "starting_structure": "a calculated one, made by putting other elements into a structure from the Materials Project or the Crystallography Open Database and relaxing it with the learned potential PET-OMat"}, "ground_state": {"method": "r²SCAN", "program": "dft", "energy_above_hull_meV_per_atom": 10, "magnetic_order": "none"}, "notes_on_the_results": {"notes": ["r²SCAN's gap with the coupling, 0.47 eV, is well under HSE06's with spin–orbit coupling, 0.96, which can make the spin splittings many times too large.", "Without the coupling, neither edge is a threefold level that lies clear of the other bands, so no split-off energy is given.", "Spins at the valence edge: the band's two branches lie within 1 meV of each other. Near the zone-boundary point k = (0, 1, 0) they part by 2αk, with a linear coefficient α of 0.10 eV Å along [1 0 0], 0.07 along [0 1 0], and next to nothing at right angles to both. The spins circle round the point at right angles to k, in Rashba's pattern. Their component along any one axis makes up at most 64% of their squared length, with each direction of k weighted by its splitting squared. Rashba's pattern makes up 98% of the spins' squared length, with the same weights.", "Spins at the conduction edge: the band's two branches lie 6.9 meV apart. The edge lies 0.126 Å⁻¹ from the zone-boundary point k = (0, 1, 0.5), where time reversal makes them meet, and 263 meV lower than the band there. That is more than the splitting, so the edge has been moved by something else, and no linear coefficient describes it."]}, "run_times": {"this_property": ["r²SCAN+SOC single point with band energies (10 atoms, 135 k-points, with a search for the band edges over many further k-points): 35 s on 16 vCPUs (AMD EPYC)."]}}